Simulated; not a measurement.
{"material": "amorphous Al₆₀Si₄₀ oxynitride with 50% N", "nominal_atomic_percent": {"Al": 25.42, "N": 28.81, "O": 28.81, "Si": 16.95}, "how_its_cells_were_made": "The learned potential PET-MAD-S 1.6 cooled 6 melts of about 98 atoms (starting temperature 3700 to 4200 K) at 81 to 92 K/ps, with its pressure corrected to DFT's, to 45% of their starting temperature, and then to 300 K in a few ps. VASP, in r²SCAN+rVV10 without spin, then relaxed each glass's atoms and volume at 0 K. Springs kept the hot anions from pairing. So fast a quench leaves more disorder than a real glass has, and the composition may really crystallise or unmix.", "cell": "Number 4 of 6. One cell's values scatter about the glass's.", "atoms_in_the_cell": {"Al": 25, "N": 29, "O": 28, "Si": 17}, "structure": {"method": "A learned potential's quench, last relaxed in r²SCAN+rVV10 by our DFT code.", "cubic_cell_side_angstrom": 10.26, "positions_angstrom": {"Al": [[0.23, 9.88, 6.11], [3.39, 6.8, 2.76], [1.23, 7.03, 0.62], [5.42, 8.73, 4.15], [1.05, 1.52, 3.63], [8.61, 8.33, 0.32], [1.53, 8.51, 3.63], [1.24, 9.21, 8.98], [9.22, 2.16, 7.17], [6.57, 2.93, 1.38], [0.95, 7.22, 6.49], [0.25, 10.08, 1.11], [6.4, 8.73, 8.29], [3.45, 2.74, 2.13], [1.63, 2.12, 6.63], [7.31, 10.05, 2.47], [9.94, 4.74, 5.73], [7.39, 5.42, 1.31], [8.04, 3.8, 9.52], [4.37, 3.21, 6.11], [5.2, 1.43, 3.61], [5.53, 4.6, 8.57], [4.6, 5.2, 0.55], [3.89, 9.56, 9.89], [7.3, 0.68, 5.67]], "N": [[1.0, 5.41, 4.67], [7.42, 2.48, 6.43], [3.38, 3.91, 0.74], [3.7, 5.26, 3.72], [7.43, 2.04, 9.05], [5.57, 4.31, 5.38], [8.22, 5.11, 5.23], [1.32, 10.13, 2.68], [0.19, 8.4, 0.05], [6.05, 0.25, 7.24], [3.44, 8.53, 3.46], [9.95, 5.91, 7.26], [6.21, 4.38, 0.08], [8.3, 3.66, 1.16], [2.18, 2.95, 3.43], [6.59, 0.27, 4.06], [1.43, 6.99, 2.45], [3.97, 0.94, 2.38], [6.64, 5.46, 3.0], [9.75, 3.39, 8.75], [5.35, 3.1, 2.79], [4.96, 2.9, 7.89], [2.19, 2.92, 8.72], [4.53, 6.77, 1.34], [3.13, 0.95, 7.23], [7.15, 4.86, 7.71], [7.33, 7.13, 0.68], [1.31, 5.55, 9.73], [3.91, 5.49, 8.91]], "O": [[4.51, 9.21, 5.6], [8.8, 9.47, 1.77], [5.46, 8.79, 9.95], [8.82, 5.68, 9.41], [4.67, 1.63, 5.31], [2.57, 6.76, 6.88], [7.78, 7.69, 7.79], [0.59, 8.36, 5.09], [1.19, 0.89, 5.31], [7.01, 1.11, 1.23], [0.06, 3.09, 6.11], [6.76, 7.59, 4.61], [9.77, 2.12, 2.96], [0.61, 8.76, 7.43], [2.68, 3.61, 5.92], [7.76, 9.58, 9.49], [0.09, 4.73, 2.2], [8.92, 0.38, 6.21], [2.94, 9.04, 0.94], [0.39, 1.26, 7.84], [9.09, 6.71, 3.37], [5.99, 8.85, 2.29], [2.91, 8.4, 8.84], [1.45, 0.49, 9.9], [9.49, 1.03, 0.08], [4.27, 0.98, 9.68], [0.75, 2.76, 0.72], [5.13, 7.58, 7.73]], "Si": [[7.9, 0.83, 10.09], [7.63, 6.31, 4.1], [5.33, 4.61, 3.69], [3.65, 7.05, 8.03], [2.59, 4.39, 9.61], [3.06, 9.84, 2.35], [9.85, 3.24, 1.79], [5.81, 7.8, 1.02], [7.09, 4.19, 6.07], [3.59, 1.91, 8.56], [6.4, 1.88, 7.77], [0.29, 5.95, 3.2], [0.01, 5.04, 8.79], [0.65, 2.03, 9.44], [8.26, 6.2, 7.86], [4.45, 0.3, 6.38], [2.37, 4.33, 4.36]]}}, "density": {"method": "The volume that VASP's r²SCAN+rVV10 gave after the learned potential's quench.", "known_error": "It was 4% from the measured density (root mean square) in 45 oxide glasses and dense films.", "g_per_cm3": 3.08}, "thermal_conductivity": {"method": "Calculated by the harmonic theory of Allen and Feldman, in r²SCAN+rVV10 without spin, by our plane-wave PAW DFT code. That relaxed the cell's atoms again at its volume, to 0.003 eV/Å, and found its force constants by perturbation theory, at 500 eV and Γ. They were interpolated to 4×4×4 wavevectors, with the long-ranged forces of the Born charges. A mode's diffusivity sums its couplings to the others by the heat flux, and we gave that sum's delta function a Gaussian's standard deviation of 1.7 meV, which is four spacings of the lower half of the modes. The modes have Bose–Einstein statistics, and the structure is frozen at every temperature. Anharmonicity, the long free paths of sound waves, any electrons' heat and a film's interfaces are left out.", "known_error": "It usually reads low, and it failed its check on films. For about 55 bulk oxide glasses at room temperature, it gave a median 0.8 of the measured value, and 0.65 to 1.1 for eight in ten. About a quarter of those were measured as diffusivities, which we multiplied by our own heat capacities. For 19 oxide and nitride films the median was 0.8 too, but that range was 0.5 to 1.6, and it predicted the changes between one laboratory's films no better than assuming none. In–Zn and In–Ga–Zn oxides read 0.45 to 0.75, and no oxide of Hf or Zr could be checked. Other temperatures are nearly unchecked, and the cold values can be much lower still, as Si₃N₄'s was at 100 K.", "cautions": ["Some of these results are doubtful; see the notes after them."], "at_300_k_w_per_m_k": 1.37, "along_x_y_and_z_at_300_k_w_per_m_k": [1.46, 1.39, 1.27], "by_temperature_w_per_m_k": {"100 K": 0.516, "150 K": 0.827, "200 K": 1.06, "250 K": 1.24, "300 K": 1.37, "400 K": 1.54, "500 K": 1.64, "600 K": 1.71}, "notes_on_the_results": {"cautions": ["In this cell, halving or doubling the Gaussian changes the value at 100 K by 13%."]}}, "dielectric_response": {"method": "Perturbation theory in r²SCAN+rVV10 by our DFT code, on a shifted 2×2×2 mesh, with the ions' part from the harmonic modes at Γ. One soft mode can dominate that part in a cell.", "known_error": "These weren't themselves checked against measurements. In 356 oxide cells both constants were a median 2% above those of a method in VASP, whose static constant erred by about 25% against measured oxides. That one was 1.6 to 1.8 times too high for five of nine films with much La or Zr, and only 0.4 to 0.6 of the four highest measured constants, those of Nb₂O₅, SrTa₂O₆, LaLuO₃ and a bismuth borate.", "electronic_dielectric_constant": 3.47, "static_dielectric_constant": 9.23, "mean_born_charges_e": {"Al": 2.77, "N": -2.33, "O": -1.98, "Si": 3.15}}, "run_times": ["r²SCAN+rVV10 relaxation, perturbation theory with a field and Allen–Feldman sums in our DFT code (99 atoms): 475 s on 16 vCPUs (Intel Xeon)."]}